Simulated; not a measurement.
{"material": "ZrO2 with S on 3.12% of the anion sites, stress-free", "series": ["Fluorite oxides with 2 S on anion sites, in a cell of 32 formula units, stress-free: the host changes", "ZrO2 with n S on anion sites, in a cell of 32 formula units, stress-free: the number n changes"], "method": "Plane-wave PAW DFT in our DFT code, with static nuclei, in a neutral periodic cell of 32 formula units, Zr32O62S2. Structures were searched with the learned potential PET-MAD, which also proposed the steps, and relaxed on r²SCAN+rVV10's forces at the k-point (¼, ¼, ¼). Values in r²SCAN, PBEsol and LDA are each relaxed again in that functional, on its own lattice, and HSE06's are single points on the r²SCAN+rVV10 structures. Energies, gaps and charges are taken on four k-points that include Γ, after a search for lower electronic states, which also tries spin in the main method, and in the others if the gap is narrow. A gap is between the last filled and the first empty level there, a defect's included. The smooth cutoff is centred at 570 eV, or 510 eV in HSE06. The cell's edges are free and its angles held, but for the monoclinic phase's own. The polar phase's long axis is a, its polar and spacer layers alternate along b, and its polar axis is c. Space groups are those of the pure oxides. Each phase was tested for a plateau by relaxing its atoms further, towards 0.001 eV/Å, and then its cell if they moved, and any fall of over 0.5 meV per formula unit was kept. Coordinations are Hoppe's effective ones, with their weighted bond lengths. PET-MAD tried each compensating vacancy or guest anion on each site in turn, separately in each stress-free phase. The search for the tetragonal phase leans against forms in which Hf and Zr lose their eighth bond, and of two searches for a sevenfold phase, one that keeps it whole is preferred to one that half collapses. Two cells' levels are lined up by the mean electrostatic potential at their O atoms. There is no vibrational, surface or interface energy.", "known_errors": ["The checks against measurements give mean differences, for r²SCAN+rVV10 unless another method is named. Our marks were set beforehand. A value's is in brackets, and changes between compositions or stresses have to be within 50% of their size, with 80% going the right way.", "The polar phase's lattice constants, against measured ones of HfO2 with Ce, Y or Zr and of ZrO2: 0.6% off on 16 values (mark 1%). This met our marks.", "The HSE06 gap, against a film of Hf0.5Zr0.5O2: 6% too high on 1 value (mark 10%). This met our marks.", "The tetragonal phase's energy over the monoclinic's at 0 K, against the heats of that change in hot HfO2 and ZrO2: 28% too high on 2 values (mark 30%); the change is 98% off. This missed our marks.", "Whether the dopants with which one lab found a high remanent polarisation (Y, La, Sr, Ba, Nd, Sm and Er) favour polar over monoclinic HfO2, at 6.25%, more than those with a low one (Al, Ga, In, Mg, Co and Ni): 42 of 42 pairs go the right way. This met our marks. The order within either group wasn't tested.", "Which way HfO2's phases move with more Y, Sr, Ba, Mg or Ce, against experiment: 5 of 6 go the right way. This met our marks. The wrong one is Mg's.", "Other dopants weren't checked, nor the effects of vacancies or strain.", "VASP's r²SCAN+rVV10 differs by 6% on 23 energies (of 36 meV per formula unit on average).", "In undoped crystals, on 33 energies (of 47 meV per formula unit on average), the differences from the RPA are 6% for r²SCAN+rVV10, 33% for r²SCAN, 13% for PBEsol, 35% for LDA and 50% for HSE06.", "A doped cell's stress-free phases are searched twice, the second time harder. So a lower form may remain.", "Another quasi-random arrangement of the dopants changed 84 energies between phases by 24% on average, and 28 meV per formula unit at most."], "doubts": ["Some of these results are doubtful; see the notes after them."], "energy_over_the_polar_phase_meV_per_formula_unit": {"monoclinic (P2₁/c)": {"r²SCAN+rVV10": -43.4, "r²SCAN": -55.4, "PBEsol": -57.8, "LDA": -48.3, "HSE06": -65.5, "methods_agree_on_the_sign": "yes"}, "antipolar orthorhombic (Pbca)": {"r²SCAN+rVV10": -20.7, "r²SCAN": -18.3, "PBEsol": -19.1, "LDA": -20.5, "HSE06": -17.4, "methods_agree_on_the_sign": "yes"}, "tetragonal (P4₂/nmc)": {"r²SCAN+rVV10": 38.6, "r²SCAN": 34.1, "PBEsol": 35.1, "LDA": 31.9, "HSE06": 33.1, "methods_agree_on_the_sign": "yes"}, "non-polar orthorhombic (Pbcn)": {"r²SCAN+rVV10": 77.7, "r²SCAN": 41.7, "PBEsol": 77.7, "HSE06": 20.3, "methods_agree_on_the_sign": "yes among these, but there is no value in LDA"}}, "lowest_of_these": {"r²SCAN+rVV10": "monoclinic", "r²SCAN": "monoclinic", "PBEsol": "monoclinic", "LDA": "monoclinic", "HSE06": "monoclinic"}, "changes": {"from": "ZrO2, stress-free", "the monoclinic (P2₁/c) phase's energy over the polar phase's, in meV per formula unit": {"r²SCAN+rVV10": -9.2, "r²SCAN": -5.0, "PBEsol": -5.1, "LDA": -8.8, "HSE06": -2.8, "methods_agree_on_the_sign": "yes"}, "the antipolar orthorhombic (Pbca) phase's energy over the polar phase's, in meV per formula unit": {"r²SCAN+rVV10": -6.9, "r²SCAN": -8.3, "PBEsol": -7.9, "LDA": -7.3, "HSE06": -10.0, "methods_agree_on_the_sign": "yes"}, "the tetragonal (P4₂/nmc) phase's energy over the polar phase's, in meV per formula unit": {"r²SCAN+rVV10": 11.8, "r²SCAN": 3.7, "PBEsol": 9.1, "LDA": 21.8, "HSE06": 1.4, "methods_agree_on_the_sign": "too close to tell"}, "the polar phase's gap, in eV": {"r²SCAN+rVV10": -1.54, "r²SCAN": -1.54, "PBEsol": -1.46, "LDA": -1.53, "HSE06": -1.82, "methods_agree_on_the_sign": "yes"}, "the polar phase's last filled and first empty levels, in eV": {"HSE06": [1.62, -0.2]}}, "phases": {"polar orthorhombic (Pca2₁)": {"search": "PET-MAD relaxed 171 starts, of which 171 kept this phase, and r²SCAN+rVV10 refined 15.", "r²SCAN+rVV10": {"a_b_c_A": [5.302, 5.096, 5.096], "volume_per_cation_site_A3": 34.42, "by_element": {"Zr": {"coordination": 6.6, "bond_A": 2.155, "bader_charge_e": 2.67}, "O": {"coordination": 3.4, "bond_A": 2.15, "bader_charge_e": -1.34}, "S": {"coordination": 3.5, "bond_A": 2.499, "bader_charge_e": -1.13}}, "mean_anion_shifts_from_fluorite_A": {"tetragonal_along_a": 0.369, "polar_along_c": 0.331, "antipolar_along_c": 0.328}, "rms_shift_from_the_pure_phase_A": 0.14}, "r²SCAN": {"a_b_c_A": [5.317, 5.107, 5.113]}, "PBEsol": {"a_b_c_A": [5.287, 5.084, 5.082]}, "LDA": {"a_b_c_A": [5.245, 5.05, 5.039]}, "gap_eV": {"r²SCAN+rVV10": 2.86, "r²SCAN": 2.86, "PBEsol": 2.41, "LDA": 2.37, "HSE06": 3.7}, "lowest_sites_found": [{"what": "S", "bonded_sites": ["Zr", "Zr", "Zr"]}, {"what": "S", "bonded_sites": ["Zr", "Zr", "Zr"]}]}, "monoclinic (P2₁/c)": {"search": "PET-MAD relaxed 171 starts, of which 171 kept this phase, and r²SCAN+rVV10 refined 16.", "r²SCAN+rVV10": {"a_b_c_A": [5.244, 5.143, 5.288], "angles_deg": [90.0, 90.0, 98.7], "volume_per_cation_site_A3": 35.24, "by_element": {"Zr": {"coordination": 6.6, "bond_A": 2.152, "bader_charge_e": 2.67}, "O": {"coordination": 3.4, "bond_A": 2.149, "bader_charge_e": -1.34}, "S": {"coordination": 3.6, "bond_A": 2.536, "bader_charge_e": -1.13}}}, "r²SCAN": {"a_b_c_A": [5.278, 5.166, 5.29], "angles_deg": [90.0, 90.0, 99.0]}, "PBEsol": {"a_b_c_A": [5.247, 5.139, 5.271], "angles_deg": [90.0, 90.0, 99.2]}, "LDA": {"a_b_c_A": [5.194, 5.097, 5.238], "angles_deg": [90.0, 90.0, 99.0]}, "gap_eV": {"r²SCAN+rVV10": 2.86, "r²SCAN": 2.83, "PBEsol": 2.35, "LDA": 2.31, "HSE06": 3.69}, "last_filled_and_first_empty_levels'_shifts_from_the_polar_phase_eV": {"HSE06": [-0.01, -0.02]}, "lowest_sites_found": [{"what": "S", "bonded_sites": ["Zr", "Zr", "Zr"]}, {"what": "S", "bonded_sites": ["Zr", "Zr", "Zr"]}]}, "antipolar orthorhombic (Pbca)": {"search": "PET-MAD relaxed 171 starts, of which 171 kept this phase, and r²SCAN+rVV10 refined 14.", "r²SCAN+rVV10": {"a_b_c_A": [5.301, 5.061, 5.108], "volume_per_cation_site_A3": 34.26, "by_element": {"Zr": {"coordination": 6.7, "bond_A": 2.157, "bader_charge_e": 2.67}, "O": {"coordination": 3.4, "bond_A": 2.152, "bader_charge_e": -1.34}, "S": {"coordination": 3.7, "bond_A": 2.513, "bader_charge_e": -1.13}}}, "r²SCAN": {"a_b_c_A": [5.311, 5.073, 5.124]}, "PBEsol": {"a_b_c_A": [5.289, 5.047, 5.094]}, "LDA": {"a_b_c_A": [5.252, 5.012, 5.052]}, "gap_eV": {"r²SCAN+rVV10": 3.49, "r²SCAN": 3.5, "PBEsol": 3.0, "LDA": 2.95, "HSE06": 4.39}, "last_filled_and_first_empty_levels'_shifts_from_the_polar_phase_eV": {"HSE06": [-0.82, -0.13]}, "lowest_sites_found": [{"what": "S", "bonded_sites": ["Zr", "Zr", "Zr"]}, {"what": "S", "bonded_sites": ["Zr", "Zr", "Zr"]}]}, "tetragonal (P4₂/nmc)": {"search": "PET-MAD relaxed 275 starts, of which 182 kept this phase, and r²SCAN+rVV10 refined 12.", "r²SCAN+rVV10": {"a_b_c_A": [5.269, 5.14, 5.126], "volume_per_cation_site_A3": 34.7, "by_element": {"Zr": {"coordination": 6.2, "bond_A": 2.145, "bader_charge_e": 2.67}, "O": {"coordination": 3.2, "bond_A": 2.143, "bader_charge_e": -1.34}, "S": {"coordination": 3.9, "bond_A": 2.548, "bader_charge_e": -1.11}}, "rms_shift_from_the_pure_phase_A": 0.27, "share_of_Hf_and_Zr_with_eight_bonds_of_those_that_vacancies_allow": 0.62}, "r²SCAN": {"a_b_c_A": [5.301, 5.151, 5.14]}, "PBEsol": {"a_b_c_A": [5.245, 5.128, 5.113]}, "LDA": {"a_b_c_A": [5.179, 5.091, 5.076]}, "gap_eV": {"r²SCAN+rVV10": 3.2, "r²SCAN": 3.25, "PBEsol": 2.68, "LDA": 2.55, "HSE06": 4.04}, "last_filled_and_first_empty_levels'_shifts_from_the_polar_phase_eV": {"HSE06": [-0.2, 0.14]}, "lowest_sites_found": [{"what": "S", "bonded_sites": ["Zr", "Zr", "Zr", "Zr"]}, {"what": "S", "bonded_sites": ["Zr", "Zr", "Zr", "Zr"]}]}, "non-polar orthorhombic (Pbcn)": {"search": "PET-MAD relaxed 171 starts, of which 171 kept this phase, and r²SCAN+rVV10 refined 18.", "r²SCAN+rVV10": {"a_b_c_A": [5.613, 5.073, 5.206], "volume_per_cation_site_A3": 37.06, "by_element": {"Zr": {"coordination": 5.6, "bond_A": 2.104, "bader_charge_e": 2.68}, "O": {"coordination": 2.9, "bond_A": 2.102, "bader_charge_e": -1.34}, "S": {"coordination": 3.9, "bond_A": 2.537, "bader_charge_e": -1.18}}}, "r²SCAN": {"a_b_c_A": [5.708, 5.048, 5.245]}, "PBEsol": {"a_b_c_A": [5.626, 5.053, 5.2]}, "gap_eV": {"r²SCAN+rVV10": 3.99, "r²SCAN": 3.99, "PBEsol": 3.48, "HSE06": 4.91}, "last_filled_and_first_empty_levels'_shifts_from_the_polar_phase_eV": {"HSE06": [-1.04, 0.17]}, "lowest_sites_found": [{"what": "S", "bonded_sites": ["Zr", "Zr", "Zr"]}, {"what": "S", "bonded_sites": ["Zr", "Zr", "Zr"]}]}}, "r²SCAN+rVV10_structure_of_the_polar_phase": {"cell_A": [[10.604, 0.0, 0.0], [0.0, 10.191, 0.0], [0.0, 0.0, 10.191]], "fractional_positions": {"Zr": "0.0139 0.0047 0.9976; 0.0167 0.0058 0.5040; 0.9754 0.2121 0.2555; 0.9826 0.2429 0.7486; 0.0119 0.5157 0.9871; 0.0174 0.5045 0.4972; 0.9795 0.7426 0.2479; 0.9830 0.7402 0.7453; 0.2366 0.0097 0.2507; 0.2333 0.0124 0.7459; 0.2599 0.2365 0.9894; 0.2692 0.2468 0.4959; 0.2384 0.5555 0.2575; 0.2327 0.5076 0.7462; 0.2672 0.7457 0.9954; 0.2672 0.7485 0.5092; 0.5143 0.0101 0.9981; 0.5159 0.0074 0.5038; 0.5000 0.2319 0.2547; 0.4835 0.2412 0.7494; 0.5135 0.5057 0.0024; 0.5175 0.5069 0.5039; 0.4905 0.7441 0.2545; 0.4855 0.7396 0.7526; 0.7320 0.0018 0.2502; 0.7349 0.0075 0.7527; 0.7647 0.2416 0.0010; 0.7660 0.2407 0.5055; 0.7360 0.5049 0.2493; 0.7333 0.5068 0.7505; 0.7618 0.7395 0.9983; 0.7657 0.7390 0.4999", "O": "0.1255 0.1396 0.1204; 0.1164 0.1404 0.3761; 0.1336 0.1484 0.6236; 0.1144 0.1426 0.8716; 0.1941 0.4286 0.4670; 0.0587 0.4166 0.6929; 0.1799 0.4101 0.9339; 0.1290 0.6594 0.1183; 0.1207 0.6642 0.3796; 0.1312 0.6469 0.6258; 0.1178 0.6476 0.8711; 0.0626 0.9134 0.1881; 0.1891 0.9168 0.4403; 0.0666 0.9111 0.6833; 0.1843 0.9132 0.9329; 0.3830 0.1034 0.1227; 0.3744 0.0987 0.3756; 0.3821 0.1062 0.6246; 0.3664 0.1031 0.8721; 0.4463 0.3311 0.4491; 0.3142 0.3354 0.6904; 0.4309 0.3372 0.9356; 0.3858 0.6127 0.1270; 0.3734 0.6124 0.3841; 0.3846 0.6062 0.6296; 0.3647 0.6041 0.8774; 0.3136 0.8366 0.1896; 0.4370 0.8392 0.4374; 0.3164 0.8402 0.6887; 0.4353 0.8390 0.9337; 0.6326 0.1387 0.1255; 0.6228 0.1387 0.3804; 0.6333 0.1417 0.6291; 0.6153 0.1455 0.8771; 0.5642 0.4082 0.1844; 0.6879 0.4095 0.4343; 0.5650 0.4115 0.6871; 0.6827 0.4112 0.9362; 0.6324 0.6421 0.1270; 0.6179 0.6392 0.3759; 0.6341 0.6428 0.6269; 0.6150 0.6421 0.8771; 0.5641 0.9102 0.1808; 0.6809 0.9038 0.4286; 0.5662 0.9087 0.6848; 0.6836 0.9113 0.9328; 0.8765 0.0941 0.1240; 0.8646 0.0973 0.3790; 0.8832 0.1030 0.6285; 0.8665 0.1069 0.8770; 0.8050 0.3244 0.1891; 0.9368 0.3256 0.4544; 0.8103 0.3352 0.6901; 0.9316 0.3411 0.9355; 0.8759 0.6102 0.1158; 0.8640 0.6087 0.3737; 0.8830 0.6032 0.6224; 0.8651 0.6073 0.8699; 0.8128 0.8362 0.1821; 0.9332 0.8399 0.4330; 0.8159 0.8393 0.6811; 0.9327 0.8371 0.9309", "S": "0.0372 0.4369 0.2233; 0.2922 0.3296 0.2180"}}, "notes_on_the_results": {"doubts": ["The cell that is listed as tetragonal is so only on average. It has distorted with the cell's own period, and only 62% of the Hf and Zr that could have eight bonds keep them. An undistorted tetragonal phase would lie higher.", "In LDA, the Pbcn phase relaxed to a structure nearer to the tetragonal phase. It ended 0.24 Å rms from the pure tetragonal phase, with 0 atoms over 0.7 Å from its sites, and 13% of the way to the antipolar phase."]}, "run_times": ["one phase's search with PET-MAD, and its r²SCAN+rVV10 relaxations in our DFT code, 10 runs (96 atoms): 863 to 4,562 s each on 8 vCPUs (AMD EPYC, AMD EPYC 9755, Intel Xeon).", "tighter r²SCAN+rVV10 relaxations of the phases in our DFT code, 5 runs (96 atoms): 44 to 72 s each on 8 vCPUs (AMD EPYC 9755).", "r²SCAN+rVV10 single points in our DFT code, with a search for lower electronic states and Bader charges (96 atoms): 1,660 s on 8 vCPUs (AMD EPYC 9755).", "the phases, bands and saddle relaxed again in r²SCAN, in our DFT code, with steps from PET-MAD (96 atoms): 3,235 s on 8 vCPUs (AMD EPYC 9755).", "tighter r²SCAN relaxations of the phases in our DFT code (96 atoms): 236 s on 8 vCPUs (AMD EPYC 9755).", "r²SCAN single points in our DFT code, with a search for lower electronic states (96 atoms): 823 s on 8 vCPUs (AMD EPYC 9755).", "the phases, bands and saddle relaxed again in PBEsol, in our DFT code, with steps from PET-MAD (96 atoms): 2,051 s on 8 vCPUs (AMD EPYC 9755).", "tighter PBEsol relaxations of the phases in our DFT code (96 atoms): 178 s on 8 vCPUs (AMD EPYC 9755).", "PBEsol single points in our DFT code, with a search for lower electronic states (96 atoms): 193 s on 8 vCPUs (AMD EPYC 9755).", "the phases, bands and saddle relaxed again in LDA, in our DFT code, with steps from PET-MAD (96 atoms): 5,075 s on 8 vCPUs (AMD EPYC 9755).", "tighter LDA relaxations of the phases in our DFT code (96 atoms): 236 s on 8 vCPUs (AMD EPYC 9755).", "LDA single points in our DFT code, with a search for lower electronic states (96 atoms): 156 s on 8 vCPUs (AMD EPYC 9755).", "HSE06 single points in our DFT code, with a search for lower electronic states (96 atoms): 61 s on one H100."]}